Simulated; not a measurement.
{"formula": "Y3Ag2Al4", "space_group": "C2/m", "property": "orbital make-up of the electronic states", "method": {"name": "r²SCAN, with Löwdin's projections of the states", "program": "our DFT code", "known_error": "In our tests on 61 crystals, our DFT code and VASP agreed within 0.05 eV on a centre and 1 point on a share nine times in ten, but another choice of orbitals often changes a share by 10 to 60% of itself, and typically moves a centre by 0.1 eV, or by 0.3 for an early metal's d and 0.7 for a metal's p."}, "notes": ["Our DFT code projects the states on free atoms' orbitals, made orthogonal by Löwdin's method, and our own script averages over energy, so counts and shares are approximate.", "A shell's centre is the mean energy of the middle 80% of its filled states, over all its element's atoms, and its marks are the means around their 10% and 90% points. Its count includes its share of the bonds, so a formally empty shell has one too.", "Energies are from the Fermi level, and states are counted down to −12 eV, or −17 for Y 4d and Al 3p. A shell may have gaps between its marks, so its centre is a mean and needn't be a level. Weight in a distant band can pull a mark far out, and the centre too.", "Densities of states are of both spins, and are converged to about 5%, except beside narrow peaks and in dips. Those at the Fermi level are averaged over about 0.1 eV, so beside a steep edge they take in its tail.", "The rest of the states lies in shells that aren't named, such as most elements' outer s, or in no orbital, as between the atoms. Most metals' empty p shells aren't projected on, so their neighbours' counts and shares take in part of that weight.", "The d shell of Y is wide enough to take in part of the neighbours' states, so its weight in the filled states and at the Fermi level can be too high."], "values": {"filled_shells": {"Y 4d": {"electrons_per_atom": 2.1, "centre_eV": -2.16, "lower_mark_eV": -5.7, "upper_mark_eV": -0.3}, "Ag 4d": {"electrons_per_atom": 9.7, "centre_eV": -5.46, "lower_mark_eV": -6.0, "upper_mark_eV": -4.7}, "Al 3p": {"electrons_per_atom": 2.4, "centre_eV": -2.47, "lower_mark_eV": -5.8, "upper_mark_eV": -0.7}}, "states_at_the_fermi_level_per_eV_per_atom": 0.49, "mean_states_per_eV_per_atom_in_ranges_from_the_fermi_level": {"−1.5 to 0 eV": 0.55, "−0.3 to 0 eV": 0.4, "0 to 0.3 eV": 0.62, "0 to 1.5 eV": 0.46}, "shares_at_the_fermi_level_percent": {"Y 4d": 61, "Al 3p": 23, "Ag 4d": 3, "the rest": 13}, "states_at_the_fermi_level_per_eV_per_atom_of_its_element": {"Y 4d": 0.9, "Ag 4d": 0.068, "Al 3p": 0.26}}, "structure": {"cell": {"a": 10.717, "b": 4.582, "c": 8.639, "beta": 114.11}, "sites": [["Y", "2a", 0, 0, 0], ["Y", "4i", 0.3272, 0, 0.3431], ["Ag", "4i", 0.4003, 0, 0.7316], ["Al", "4i", 0.0299, 0, 0.3663], ["Al", "4i", 0.2628, 0, 0.9266]], "relaxed_in": "r²SCAN", "starting_structure": "a calculated one from the Alexandria database"}, "ground_state": {"method": "r²SCAN", "program": "our DFT code", "energy_above_hull_meV_per_atom": 20, "magnetic_order": "none"}, "notes_on_the_results": {"notes": ["Within 1.5 eV of the Fermi level the density of states, per eV and atom and averaged over about 0.1 eV, is highest (0.79) at −1.10 eV. It stays above half of that from −2.12 to −0.58 eV, which reaches beyond those 1.5 eV. Within 1.5 eV of the Fermi level it is lowest (0.32) at +1.15 eV."]}, "run_times": {"this_property": ["Our DFT code, r²SCAN single point with density of states (9 atoms, 9×9×9 k-mesh, 17×17×17 k-mesh for the density of states): 69 s on 16 vCPUs (AMD EPYC)."]}}